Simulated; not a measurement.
{"formula": "MnPd6Sn", "space_group": "P4/mmm", "property": "optical response and colour of a metal", "method": {"name": "r²SCAN", "program": "dft", "known_error": "In our tests on 21 metals, its reflectance near 633 nm missed the measured one by 4 percentage points in the median, but by 19 to 28 in copper, TiN and AuAl₂, and in an earlier test by 38 in VN."}, "notes": ["The spectrum is that of independent particles, without local fields or spin–orbit coupling. The free electrons' damping isn't calculated, but taken as 0.1 eV. The transitions between bands are smeared by 0.1 eV, and their lifetimes, which would smooth peaks and dips, are left out.", "A reflectance is a flat surface's at normal incidence, and the colour is that of its mirror reflection in daylight. They and ε are means over polarisations. The film is free-standing and has that mean ε, and the sunlight is AM1.5G. The sphere is far smaller than the wavelength, and a value for a range is a mean over photon energy.", "These are the figures of the magnetic order that is given, and can change much with that order. The plasma energy and colour can be far off if the moments are false.", "The lowest plasmon is taken as the first energy at which ε₁ rises through zero with an ε₂ under 2, or under 5 if that zero is sharp.", "The remaining notes are on the crystal's structure and ground state.", "r²SCAN can give a metal moments that are too large, or that the real one lacks, and can choose the wrong order."], "structure": {"cell": {"a": 3.976, "c": 7.812}, "sites": [["Mn", "1a", 0, 0, 0], ["Pd", "1c", 0.5, 0.5, 0], ["Pd", "1d", 0.5, 0.5, 0.5], ["Pd", "4i", 0, 0.5, 0.2451], ["Sn", "1b", 0, 0, 0.5]], "relaxed_in": "r²SCAN", "starting_structure": "a calculated one from the Alexandria database"}, "values": {"unscreened_plasma_energy_of_free_electrons_eV": 4.57, "polarisation_of_plasmon_and_onset": "none, as they are those of the mean ε", "lowest_plasmon_eV": null, "interband_onset_eV": null, "reflectance_percent": {"450 nm": 60, "550 nm": 61, "633 nm": 60, "650 nm": 60}, "permittivity_at_633_nm": {"ε1": -2.8, "ε2": 26}, "interband_ε2": {"0.5 eV": 64, "0.75 eV": 44, "1 eV": 35, "1.25 eV": 29, "1.5 eV": 26, "2 eV": 25, "3 eV": 13, "5 eV": 6.4}, "plasmonic_quality_−ε1/ε2_at_633_nm": 0.11, "colour_CIELAB": {"L*": 82, "a*": -2, "b*": 1, "C*": 2}, "sunlight_absorbed_by_an_opaque_piece_percent": 37, "daylight_through_a_10_nm_film_percent": 18, "width_of_hyperbolic_range_eV": 0.0, "absorption_of_a_small_sphere_in_water_um2_per_um3": {"400 to 700 nm": 14, "700 to 1350 nm": 4.9}, "mean_interband_ε2_from_800_to_2500_nm": 37}, "ground_state": {"method": "r²SCAN", "program": "dft", "energy_above_hull_meV_per_atom": 13, "magnetic_order": "ferromagnetic"}, "notes_on_the_results": {"notes": ["The free electrons' plasma energy is 4.57 eV (4.5 across c and 4.7 along c). The mean ε₁ first rises through zero at 1.62 eV, but with an ε₂ of 26 that is too damped to count as a plasmon. The mean ε has no plasmon up to 24 eV.", "The mean ε₂ of the transitions between bands is already over 1 at 0.3 eV, the lowest energy that is looked at, so no onset is given.", "The absorption of a small sphere of it in water has no strong, clear peak between 0.5 and 5 eV, but rises to 75 μm² per μm³ by 5 eV. The sphere's plasmon needs ε₁ near −3.5 and a small ε₂.", "From 1.46 eV to 1.84 eV, ε₁ is negative for one polarisation and positive for another, and that is the widest of several such stretches. But to count as hyperbolic it has to be larger in size than ε₂ in both, and no such range is 0.05 eV wide. Within that stretch it comes nearest at 1.72 eV, where ε is 1.2 + 27i across c and −2.0 + 26i along c."]}, "run_times": {"this_property": ["r²SCAN single point with independent-particle optics (8 atoms, 784 k-points, 196-point k-mesh for the optics, 145 bands, k·p interpolation between the k-points, spin-polarised): 3.1 min on 4 vCPUs (AMD EPYC)."]}}